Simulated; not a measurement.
{"formula": "Bi2TeS2", "space_group": "R3m", "property": "point defect", "of": {"defect": "N on S's site", "site": ["S", "3a", 0, 0, 0.829]}, "method": {"name": "r²SCAN+rVV10 supercell at one k-point, searched from several starting structures in PBEsol, corrected for its size, and set against HSE06's band edges", "program": "VASP 6.6.1, with our DFT code for the band edges and the permittivity, and pydefect 0.10.1 for the correction", "known_error": "Twenty-four acceptors' levels were 0.26 eV from measured ones on average, and mostly too deep; formation energies were 0.5 eV off for Schottky and Frenkel pairs, nearly all in halides, and a like calculation of neutral oxygen vacancies was 0.8 eV off."}, "notes": ["Charges from +3 to −1 were calculated, in a supercell of 50 atoms whose images lie 10.9 Å apart. There, at one mean-value k-point, away from Γ, VASP relaxed 19 defect structures with PBEsol, and then, with r²SCAN+rVV10, the best at each charge that the defect held. A relaxation stops, often at its first step in the second functional, once it is predicted to gain under 4 meV more in the first or 8 meV in the second, and that gain is counted. One that runs out of steps may have up to 50 meV left. The size correction (after Kumagai and Oba) uses a static permittivity of 14 to 89 by axis. Of two sites it is on the one that is lowest at a charge of −1, by 0.41 eV in PBEsol. Its other charges were started only there, and on another site its levels may differ.", "N₂ is taken as no richer than at 1000 K and 1 bar, and all else is at 0 K.", "The remaining notes are on the crystal's structure and ground state.", "The ground state's two gaps alone don't show whether spin–orbit coupling has inverted the bands.", "Without spin–orbit coupling, the gap in r²SCAN+rVV10 of a compound of Pb, Bi or Po can be far wider than the real one, as it is in PbTe and Bi₂Te₃.", "With spin–orbit coupling a gap in r²SCAN+rVV10 is usually too narrow, unless the bands are inverted, so it needn't be nearer the real one than the gap without."], "caution": "Some of these results are doubtful; see the notes after them.", "structure": {"cell": {"a": 4.135, "c": 29.173}, "sites": [["Bi", "3a", 0, 0, 0], ["Bi", "3a", 0, 0, 0.2097], ["Te", "3a", 0, 0, 0.3957], ["S", "3a", 0, 0, 0.6035], ["S", "3a", 0, 0, 0.829]], "relaxed_in": "r²SCAN+rVV10", "starting_structure": "a calculated one, made by putting other elements into a structure from the Materials Project or the Crystallography Open Database and relaxing it with the learned potential PET-OMat"}, "values": {"host_band_gap_eV": 1.16, "stable_charges": [3, -1], "transition_levels": [{"charges": "+3/-1", "above_valence_band_eV": 0.28, "below_conduction_band_eV": 0.87}], "formation_energy_with_fermi_level_at_valence_band_top_eV": {"+3": 2.44, "+2": 2.92, "+1": 3.41, "-1": 3.57}, "formation_energy_with_fermi_level_in_mid_gap_eV": 2.99, "growth_for_these_energies": {"favours_the_defect": "most", "chemical_potentials_from_elements_at_0_K_eV": {"N": -1.03, "S": -0.76}, "in_equilibrium_with": ["the phases into which the crystal would decompose, in its place", "elemental Bi", "N₂ gas at 1000 K and 1 bar", "solid Bi₂S₃ from the Materials Project"]}}, "ground_state": {"method": "r²SCAN+rVV10", "program": "our DFT code", "energy_above_hull_meV_per_atom": 21, "magnetic_order": "none"}, "notes_on_the_results": {"notes": ["Aligned by the mean electrostatic potential, HSE06's valence-band top lies 0.18 eV below r²SCAN+rVV10's, and its conduction-band bottom 0.06 eV above r²SCAN+rVV10's, whose gap is 0.92 eV with the supercell's settings. These values leave out spin–orbit coupling, which narrows the ground state's gap by 0.73 eV. Unless it is said below, a deep level stays put while those edges move, so its depth changes by that edge's shift.", "The level (+3/−1) takes more than one electron at once (negative U), and there the charge +2 lies 0.19 eV higher, +1 lies 0.40 eV higher and 0 lies 0.28 eV higher by a hydrogen-like estimate.", "At a charge of −1, it has 3 Bi at 2.24 Å, where S had 3 Bi at 2.76 Å, and lies 0.6 Å off the site. At a charge of +3, with two unpaired electrons and 57% of the atoms' spin on one N and one S, it has 1 S at 1.61 Å and 2 Bi at 2.60 to 2.69 Å, where S had 3 Bi at 2.76 Å (of which 1 Bi is now 4.29 Å away), and lies 3.1 Å off the site.", "At a charge of +1 it or the atoms near it can rearrange, but the best such structure that was found misses being stable by 0.40 eV where it comes nearest: it has 1 S at 1.73 Å and 2 Bi at 2.29 Å, where S had 3 Bi at 2.76 Å (of which 1 Bi is now 3.60 Å away), and lies 1.8 Å off the site.", "These energies put the crystal 21 meV per atom above its competing phases of other formulas, which is within the functional's error, so it is taken as level with them, which narrows the chemical potentials' range or fixes them.", "The spin isn't settled, since with no unpaired electrons the charge of +3 lies only about 0.05 eV higher than with two. That near the valence-band top, and at so high a charge, (+3/−1) may not lie in the gap at all, given the error of the correction for the cell's size.", "Each charge's spin was chosen at a k-point that splits degenerate levels, and in PBEsol unless another came close there, so a higher one may be the true one. At a charge of +3 it has moved so far that it is really an interstitial beside a vacancy. Only the nearest neighbours are listed, so longer bonds may be left out."]}, "run_times": {"this_property": ["Our DFT code, r²SCAN single point, 2 runs (5 atoms): 4 s (100 k-points) and 9 s (338 k-points) on 4 vCPUs.", "Our DFT code, r²SCAN single point with band energies, 3 runs (5 atoms): from 5 s (200 k-points, bands at 7 k-points) to 20 s (200 k-points, bands at 104 k-points) on 4 vCPUs (Intel Xeon), summing to 31 s.", "Our DFT code, HSE06 single point with band energies (5 atoms, 121 k-points, bands at 4 k-points): 70 s on 16 vCPUs (Intel Xeon).", "Our DFT code, r²SCAN DFPT Γ-point phonons, permittivity and Born charges with their ground state (5 atoms, 200 k-points, 675-point k-mesh for the density and further k-points of its own for the field's response): 1.7 min on 4 vCPUs (AMD EPYC).", "pydefect, finite-size charge corrections, 23 runs: 1 to 4 s each on 4 vCPUs (AMD EPYC), summing to 59 s.", "Its runs, timed or not, include those on the perfect crystal, and any on an element, but not those behind its hull of competing phases."]}}